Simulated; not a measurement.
{"formula": "WTe2", "space_group": "P-6m2", "property": "refractive index and optical absorption", "method": {"name": "r²SCAN+rVV10 by independent particles, moved to HSE06's gap, without excitons, local fields, phonons or spin–orbit coupling", "program": "dft", "known_error": "In our tests on 54 crystals with direct gaps over 1.2 eV, it missed the refractive index measured below the gap by 3% on average, while Abbe numbers were about a quarter too high, and absorption near the edge was often only half the measured."}, "notes": ["Local fields would lower the index and the absorption most for light polarised perpendicular to its layers. In our tests on four layered semiconductors, that index less the one within the layers was 0.2 to 0.6 too high, so a large birefringence may be half the real one, and a small one many times too small or of the wrong sign. If p, d or f levels of W and Te form a band edge, spin–orbit coupling mixes them, which can shrink the spread between polarisations.", "The onsets share the error of HSE06's gap. In our tests on 150 semiconductors to which it gave 1 to 4 eV, HSE06 missed the measured gap by 0.3 eV on average, and was up to about 1 eV too narrow in ionic ones.", "The remaining notes are on the crystal's structure and ground state.", "Without spin–orbit coupling, a narrow gap in r²SCAN+rVV10 of a compound of Sb, Te, Hg or Tl can be too wide as well as too narrow.", "With spin–orbit coupling a gap in r²SCAN+rVV10 is usually too narrow, so it needn't be nearer the real one than the gap without."], "caution": "Some of these results are doubtful; see the notes after them.", "structure": {"cell": {"a": 3.538, "c": 22.061}, "sites": [["W", "1a", 0, 0, 0], ["W", "2h", "1/3", "2/3", 0.3222], ["Te", "2g", 0, 0, 0.2406], ["Te", "2g", 0, 0, 0.4038], ["Te", "2h", "1/3", "2/3", 0.0816]], "relaxed_in": "r²SCAN+rVV10", "starting_structure": "a calculated one from the Alexandria database"}, "values": {"refractive_index_at_long_wavelengths": 3.67, "electronic_permittivity": 13.6, "refractive_index_at_589_nm": 4.49, "refractive_index_at_589_nm_by_polarisation": {"across c": 4.92, "along c": 3.64}, "birefringence_at_long_wavelengths": 0.792, "birefringence_at_589_nm": 1.277, "abbe_number": null, "onset_of_direct_absorption_at_1_per_μm_eV": 1.39, "onset_above_band_gap_eV": 0.08, "onset_of_direct_absorption_at_10_per_μm_eV": 1.96, "direct_absorption_at_589_nm_per_μm": 21, "efficiency_of_an_ideal_solar_cell_0.5_μm_thick_by_direct_absorption_percent": 30.7}, "ground_state": {"method": "r²SCAN+rVV10", "program": "dft", "energy_above_hull_meV_per_atom": 42, "magnetic_order": "none"}, "notes_on_the_results": {"notes": ["Every transition is moved up by 0.29 eV, which makes the least direct gap 1.39 eV, as in HSE06. The band gap in HSE06 is 1.31 eV, and without phonons nothing is absorbed between the two.", "The transition across r²SCAN+rVV10's least direct gap, at H, is allowed: its Kane energy 2|p|²/m is 2.26 eV, as a mean over polarisations (3.4 across c and 0.00 along c). That is summed over the 3 transitions within about 0.03 eV of the lowest.", "Some polarisation reaches 1 per μm at 1.39 eV, and at 1.99 eV all of them do, a spread of 0.60 eV. By axis, it is first reached at 1.39 eV across c and 1.99 eV along c.", "Up to 8 eV, the mean ε₂, smoothed, has 5 peaks, of which the lowest in energy and the most prominent are 14 at 2.7 eV, 14 at 3.5 eV, 17 at 4.7 eV and 13 at 5.6 eV.", "Light of 589 nm lies above the direct gap, so the index there is the real part of a complex one, which we haven't tested and which can change fast with the wavelength. The mean index rises by 0.1331 from 656 to 486 nm, for an Abbe number of 26.1, which doesn't count, since the crystal absorbs at or near those wavelengths.", "The mean indices, the absorption, its onsets and the efficiency are from n and k averaged over the three principal polarisations, whose permittivities are the eigenvalues of the complex tensor. The electronic permittivity is the mean of those eigenvalues in the static limit, and so needn't be the mean index squared. At 589 nm the three polarisations have indices of 3.64, 4.92 and 4.92, and coefficients 4πk/λ of 3.0, 29 and 29 per μm. Where the polarisations differ much, a real film or powder can be far from their mean, depending on its grains' size and orientation.", "Sunlight (AM1.5G) offers 35.6 mA/cm² above the band gap of 1.31 eV, of which a film 500 nm thick on a mirror, with no reflection at its front, absorbs 33.0 by direct transitions. With only the radiative loss of a perfect absorber with that gap, a film's efficiency would be 30.7%.", "Spin–orbit coupling, which is left out, narrows the least direct gap by 0.36 eV, and may move the onsets by as much. A solar cell's efficiency could be far from this one.", "The remaining notes are on the crystal's structure and ground state.", "The crystal lies 42 meV per atom above another structure of this formula, one from the Materials Project in space group Pmn2_1."]}, "run_times": {"this_property": ["HSE06 single point with band energies (9 atoms, 128 k-points, bands at 3 k-points): 61 s on 16 vCPUs (AMD EPYC).", "r²SCAN+rVV10 single point with independent-particle optics, 2 runs (9 atoms, 128 k-points): 36 s (1 k-point for the optics, 30 empty bands) and 8.2 min (59 empty bands) on 4 vCPUs (AMD EPYC).", "Together these used 51 vCPU-minutes."]}}